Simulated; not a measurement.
{"fragment": "CNH2", "formula": "CH2N", "face": "Ir(111)", "about": "Part of a network of reactions for the thermal atomic layer deposition of Ir on itself. The slab was cut from the crystal at rev-vdW-DF2's lattice (a = 3.859 Å), and is 11.1 Å thick, with its lowest 67% of atoms held. In rev-vdW-DF2's tests of this slab with Cl, CO and an adatom, a finer k-mesh than the energies' moved an energy of adsorption by up to 0.02 eV (1.0%), a wider cell (where the site was the same) by 0.05 eV (2.3%), and more held layers by 0.06 eV (2.9%), where the percentages are of those energies' mean size.", "method": "Plane-wave PAW DFT. rev-vdW-DF2 made the structures and vibrations, from starts that learned potentials proposed, and r²SCAN+rVV10, optB88-vdW and RPBE are single points on those structures. optB88-vdW is close kin to rev-vdW-DF2, so their agreement shows little, and RPBE has no dispersion, so it binds large fragments too weakly. A star marks what is adsorbed. Each fragment is alone in its cell on a clean face, where a film that grows is crowded and rough. Energies are electronic, with no zero-point energy unless they say so. The slab is Ir96, with its lowest 64 atoms held, in a cell of 1.03 nm² by 27.5 Å, with a dipole correction. Its k-mesh is 2×2 shifted for structures and 3×3 shifted for energies, which are extrapolated from a Gaussian smearing of 0.2 eV. Each energy had a search for lower electronic states. rev-vdW-DF2's also tested for a magnet, and the other methods have spin only where it found one. Free molecules and solids were relaxed in rev-vdW-DF2 too, in cells and meshes of their own, and each method has one cutoff for them and the slab. Atoms count as bonded within 1.22 times the sum of their covalent radii plus 0.1 Å, and hollows of different stacking aren't told apart. Wavenumbers are with the slab held still, so by the reduced mass the stretch of a bond to one of its atoms is too low, by up to about half where that atom is much the lighter.", "search": "The learned potential PET-MAD relaxed 40 starts, which were made by docking it at random sites. It then tried 16 changes to the lowest. Another learned potential relaxed 96 more starts. DFT relaxed 4 of the proposed structures.", "known_errors": ["Against 9 binding energies of H, O and small molecules on Ru, Rh and Ir, derived from measurements, the mean absolute error was 0.33 eV (29% of the mean size) in rev-vdW-DF2, 0.49 (43%) in r²SCAN+rVV10, 0.33 (29%) in optB88-vdW and 0.29 (25%) in RPBE. In rev-vdW-DF2, all of them were too strong. RPBE's error is mostly that of NH₃ and two alkanes, which it binds too weakly or not at all. In rev-vdW-DF2, 7 differences between them of over 0.2 eV (0.61 on average) were 25% off, and 100% had the right sign. So rev-vdW-DF2 missed our pass mark (0.2 eV and 25%, with differences under 50% off and 85% right in sign). Trends between faces are barely tested. No measured case had a halogen, a precursor or a large ligand, or was on Mo or a compound.", "A random 75 early fragments were searched again, about three times as hard and from another seed. In rev-vdW-DF2 that found a state over 0.1 eV lower (3% of a mean formation energy) in 6 of them, by at most 0.8 eV. The larger ones among them had had about 50 to 65 starts on PET-MAD, where later ones have 112."], "formation_energy_eV": {"reaction": "CH4(g) + NH3(g) → CNH2* + 2.5 H2(g)", "rev-vdW-DF2": 0.47, "r²SCAN+rVV10": 0.54, "optB88-vdW": 0.54, "RPBE": 1.2, "range": "0.73 eV, 106% of their mean size (0.07 eV without RPBE)", "signs": "agree"}, "in_rev-vdW-DF2": {"bonded": "C to 3 Ir", "bonds_to_the_slab_Å": {"C1–Ir(s)": [2.0, 2.02, 2.12]}, "own_bonds_Å": {"C1–N2": 1.35, "N2–H3": 1.02, "N2–H4": 1.02}, "bader_charge_e": -0.11, "bader_charges_e": {"C1": 0.17, "N2": -1.1, "H3": 0.41, "H4": 0.41}, "work_function_eV": {"clean": 5.75, "with_it": 4.89}, "d_band_centre_of_the_bonded_atoms_when_clean_eV": -2.13, "largest_move_of_a_slab_atom_Å": 0.11, "wavenumbers_cm-1": "145 171 181 281 335 423 490 1075 1311 1551 3414 3533", "poses_and_their_eV_above_it_on_the_structures_mesh": [["C to 3 Ir", 0.0], ["C to 3 Ir", 0.12], ["C to 2 Ir", 0.12], ["C to 3 Ir; N to 1 Ir", 0.34]], "structure_Å": "C1 0.00 0.00 1.33; N2 -0.07 -0.03 2.67; H3 -0.71 0.59 3.16; H4 0.27 -0.85 3.18; Ir(s) -1.49 -0.84 0.06; Ir(s) 1.33 -0.85 0.09; Ir(s) -0.09 1.59 0.08"}, "run_times": ["a search for a fragment's poses with the learned potential PET-MAD (100 atoms): 194 s on 16 vCPUs (AMD EPYC).", "relaxations with a learned potential, and not DFT (100 atoms): 12 s on one shared H100.", "rev-vdW-DF2 relaxation of a slab, 5 runs (96 to 100 atoms): 58 to 214 s each on 16 vCPUs (AMD EPYC).", "rev-vdW-DF2 single point on a slab, with a search for lower electronic states, 3 runs (96 to 100 atoms): 30 to 529 s each on 16 vCPUs (AMD EPYC).", "r²SCAN+rVV10 single point on a slab, with a search for lower electronic states, 2 runs (96 to 100 atoms): 206 to 418 s each on 16 vCPUs (AMD EPYC).", "optB88-vdW single point on a slab, with a search for lower electronic states, 2 runs (96 to 100 atoms): 52 to 84 s each on 16 vCPUs (AMD EPYC).", "RPBE single point on a slab, with a search for lower electronic states, 2 runs (96 to 100 atoms): 39 to 71 s each on 16 vCPUs (AMD EPYC).", "rev-vdW-DF2 force constants of an adsorbate by finite differences in the DFT code (100 atoms): 849 s on 16 vCPUs (AMD EPYC)."]}